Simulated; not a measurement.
{"formula": "Ba2Pt4InBi3", "space_group": "P-4m2", "property": "electric field gradients and quadrupole couplings", "method": {"name": "r²SCAN+rVV10", "program": "dft", "known_error": "These runs use's own PAW data, which differ from the ground state's."}, "notes": ["Spin–orbit coupling is left out, which can move the gradients at and beside Pt, In and Bi. In our tests it moved some heavy elements' by next to nothing, and Bi's in Bi₂Se₃ by over half."], "caution": "Some of these results are doubtful; see the notes after them.", "values": {"sites": {"Ba": {"Vzz_1e21_V_per_m2": -1.02, "asymmetry": 0.77, "isotope": "137Ba", "quadrupole_coupling_size_MHz": 5.83, "highest_NQR_line_MHz": 3.19}, "Pt1": {"Vzz_1e21_V_per_m2": 4.27, "asymmetry": 0.0}, "Pt2": {"Vzz_1e21_V_per_m2": 3.36, "asymmetry": 0.0}, "Pt3": {"Vzz_1e21_V_per_m2": 5.11, "asymmetry": 0.52}, "In": {"Vzz_1e21_V_per_m2": -2.09, "asymmetry": 0.0, "isotope": "115In", "quadrupole_coupling_size_MHz": 39.0, "highest_NQR_line_MHz": 6.5}, "Bi1": {"Vzz_1e21_V_per_m2": -23.4, "asymmetry": 0.0, "Vzz_axis": "along c", "isotope": "209Bi", "quadrupole_coupling_size_MHz": 239, "highest_NQR_line_MHz": 39.8}, "Bi2": {"Vzz_1e21_V_per_m2": 6.23, "asymmetry": 0.93, "Vzz_axis": "along c (towards a neighbouring Pt)", "isotope": "209Bi", "quadrupole_coupling_size_MHz": 63.5, "highest_NQR_line_MHz": 9.8}}}, "structure": {"cell": {"a": 4.859, "c": 10.805}, "sites": [["Ba", "2g", 0, 0.5, 0.2426], ["Pt", "1a", 0, 0, 0], ["Pt", "1b", 0.5, 0.5, 0], ["Pt", "2g", 0, 0.5, 0.621], ["In", "1c", 0.5, 0.5, 0.5], ["Bi", "1d", 0, 0, 0.5], ["Bi", "2g", 0, 0.5, 0.8763]], "relaxed_in": "r²SCAN+rVV10", "starting_structure": "a calculated one from the Alexandria database"}, "ground_state": {"method": "r²SCAN+rVV10", "program": "dft", "energy_above_hull_meV_per_atom": 31, "magnetic_order": "none"}, "notes_on_the_results": {"notes": ["The gradients are for atoms at rest. Vzz is the tensor's principal value of largest size. A coupling is the size of eQVzz/h, for the isotope's tabulated quadrupole moment Q (Stone, IAEA, INDC(NDS)-0833, 2021, and for Bi arXiv:2503.19488). A site's number counts its element's sites in the structure's order.", "By Löwdin's projections in the DFT code, Bi1's p orbital along the axis of Vzz holds 1.16 electrons, and the two across it 1.02 each on average; Bi2's p orbital along the axis of Vzz holds 1.07 electrons, and the two across it 1.11 each on average. These counts move charge from anions to cations, so they compare only between sites with like neighbours, and to about 0.03 electron. In our tests an imbalance of under 0.2 electron followed the gradient poorly.", "The gradient at Pt1, Pt2 and Pt3 is what is left of large parts that cancel.", "At Ba, Pt1, Pt2, Pt3 and In, a coarser mesh of k-points may change the gradient by up to a quarter, or by 0.04 × 10²¹ V/m² where it is small.", "We haven't compared a gradient at Pt1, Pt2 and Pt3 with measurement, so the known error doesn't cover it.", "Where the asymmetry is near 1, Vzz's sign and axis say little."]}, "run_times": {"this_property": ["r²SCAN+rVV10 single point with electric field gradients (10 atoms, 1,568 k-points): 1.7 min on 4 vCPUs (Intel Xeon).", "r²SCAN+rVV10 single point with electric field gradients on a coarser k-mesh as a check (10 atoms, 726 k-points): 94 s on 4 vCPUs (Intel Xeon).", "r²SCAN+rVV10 single point (10 atoms, 384 k-points): 70 s on 4 vCPUs (AMD EPYC).", "Together these used 18 vCPU-minutes."]}}